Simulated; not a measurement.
{"formula": "V3S", "space_group": "P4_2/nbc", "property": "surface energy and work function", "of": {"face": "(0 0 1)", "terminations": ["2 V, with VS at 1.16 Å beneath it as cut", "VS, with 2 V at 1.16 Å beneath it as cut"]}, "method": {"name": "r²SCAN on a slab", "program": "dft", "known_error": "In our r²SCAN tests, work functions were 0.2 eV too low on average and up to 0.7 (37 faces of 16 crystals), and five elements' mean surface energies within 21% of measurement; compounds' are untested."}, "notes": ["The surface stress is rough: in our test on one face of a metal, it went from 0.8 to 1.9 N/m with the mesh and the thickness.", "The cut breaks 46.5 V–V (2.61 to 3.03 Å) and 18.6 V–S (2.35 to 2.38 Å) bonds per nm², for the two new faces together.", "The slab's two sides differ, so its energy and stress are their means, and any pair of numbers is in the order of the terminations.", "The slab is bare and stoichiometric. A learned potential (PET-OMat) chose its cut and starting positions, from which r²SCAN relaxed it, with its middle held. A reconstruction may have been missed, and no other thickness was tried."], "values": {"mean_surface_energy_J_per_m2": 2.26, "work_function_eV": [3.91, 3.8], "mean_tensile_surface_stress_averaged_over_directions_N_per_m": 2.7, "outer_atoms_move_out_from_slab_middle_A": [{"V": {"least": -0.25, "greatest": -0.1}}, {"V": -0.27, "S": 0.02}]}, "structure": {"origin_choice": 2, "cell": {"a": 9.277, "c": 4.624}, "sites": [["V", "8h", 0.6026, 0.25, 0], ["V", "8j", 0.0471, 0.0471, 0.25], ["V", "8j", 0.6603, 0.6603, 0.25], ["S", "8i", 0.541, 0.25, 0.5]], "relaxed_in": "r²SCAN", "starting_structure": "a calculated one from the Materials Project", "slab": {"atoms": 96, "thickness_A": 13.9, "surface_cell": {"a": 9.28, "b": 9.28, "gamma": 90.0}}}, "ground_state": {"method": "r²SCAN", "program": "dft", "energy_above_hull_meV_per_atom": 32, "magnetic_order": "none"}, "run_times": {"this_property": ["The learned potential PET-OMat, first guess at the structure, which DFT may not use (32 atoms): 10 s on 4 vCPUs (AMD EPYC).", "The learned potential PET-OMat, screening and relaxations of candidate slabs, 4 runs: from 48 s (at most 112 atoms, 1 face) to 4.3 min (at most 177 atoms, 5 faces) on 16 vCPUs (AMD EPYC), summing to 8.8 min.", "r²SCAN relaxation in a fixed cell, 3 runs (cell with vacuum): from 71 s (64 atoms, 24 k-points, 5 steps) to 3.9 min (96 atoms, 16 k-points, 7 steps) on 16 vCPUs (AMD EPYC), summing to 7.8 min.", "r²SCAN single point, 6 runs: from 36 s (32 atoms, 540 k-points) to 3.3 min (96 atoms, 36 k-points, cell with vacuum) on 16 vCPUs (AMD EPYC), summing to 9.2 min.", "Together these used 6.9 vCPU-hours.", "These runs were for 3 cuts of its faces together."]}}